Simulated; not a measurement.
{"property": "migration barrier of a dopant or an impurity", "host": "GaN", "host_structure": "wurtzite", "guest": "Al", "defect": "interstitial Al", "charge": 3, "unpaired_electrons": 0, "choice_of_charge": "A rough first look in r²SCAN tried the charges +3 and +1. This one was taken as the lowest of those over part of the gap. It needn't be the stable one at a given Fermi level.", "definition": "The highest point of the lowest path that was found on which the guest can travel without end in at least one direction, counted from the defect's lowest form (a form is a relaxed local minimum), at a fixed charge and spin. As for diffusion in equilibrium, the path needn't pass through that form, though a guest that starts there has to get out of it first. The guest may take a host atom's site while that atom stays beside it (within 3.3 Å for the lowest form, unless the path has a lower one, and about 4.7 Å on the way, or 0.3 Å more in the larger cell). It leaves out the energy to form the defect, and any trapping at others.", "method": "Plane-wave PAW DFT in our DFT code, on the host's r²SCAN lattice, with the supercell fixed and all atoms free. Forms were relaxed from many starts and joined by climbing-image elastic bands, in r²SCAN at 420 eV, in 96 sites with one mean-value k-point. The search then went on from its low forms and hops in 300 sites with one mean-value k-point. In all it took 103 relaxations and 71 bands in r²SCAN. r²SCAN's barrier is from single points on the deciding structures, at 520 eV with 2×2×2 k-points. HSE06's adds to each of those the change from r²SCAN to HSE06 in the 96-site cell, where both relaxed the forms and the bands. HSE06 had no search of its own. The barrier has no spin polarisation. Single points at 420 eV, with the searches' k-points, then tested the lowest form and the highest saddle against r²SCAN's triplet and, if that lay under 2.5 eV above, against a start with opposite spins. Warnings about magnetism can come from those. A charged cell has a uniform background, and no correction, which would nearly cancel in a barrier. There is no zero-point, thermal, spin–orbit or added dispersion term.", "known_errors": "Against measured barriers of interstitials, r²SCAN missed 13 in covalent semiconductors, mostly silicon, by 0.11 eV on average (at worst 0.75 too low); 5 of H, Li and He in TiO₂, SnO₂ and In₂O₃ by 0.42 eV on average (at worst 1.15 too low); and 10 loosely measured ones, most in nitrides, by 0.43 eV on average (at worst 1.15 too low). HSE06 did about as well. None was of a halogen or in HfO₂, ZrO₂ or Al₂O₃, and a measured barrier can include trapping or be along a harder direction. The search can miss a lower form or path. A second one, with other random starts and twice the effort, moved 3 of 97 barriers by over 0.1 eV. VASP, on the same structures, came within 0.02 eV of 18 r²SCAN barriers of closed-shell defects in hosts with a gap, on average, and 0.11 at worst.", "migration_barrier_eV": {"r2SCAN": 1.22, "HSE06": 1.25}, "r2SCAN_barrier_is_for_travel": "within the (0 0 1) plane", "directions": {"about": "These are r²SCAN's as relaxed, and those by extent count from form A. Directions and planes are in the conventional cell, and stand for their equivalents, which together may span more dimensions than one path does. All but the lowest had a lighter search, and so are upper bounds.", "r2SCAN_barriers_by_extent_of_travel_eV": {"within the (0 0 1) plane": 1.22, "in all three dimensions": 1.51}}, "path": {"about": "Structures and energies here are r²SCAN's as relaxed, before the final single points, and energies count from form A. A letter stands for all of a form's copies by symmetry, and a hop may be taken either way. Up to five of the lowest forms are listed, with those on the path. Other atoms than those named may lie well off their sites.", "forms": {"A": {"r2SCAN_energy_eV": 0.0, "is": "Al between the sites. Nearest to the guest are 3 N at 1.89 Å."}, "B": {"r2SCAN_energy_eV": 0.38, "is": "Al between the sites, with a displaced Ga atom 2.5 Å from it. Nearest to the guest are 4 N at 1.80 to 1.96 Å."}, "C": {"r2SCAN_energy_eV": 0.47, "is": "Al on a site of Ga, with a displaced Ga atom 2.4 Å from it. Nearest to the guest are 4 N at 1.80 to 2.03 Å."}, "D": {"r2SCAN_energy_eV": 0.5, "is": "Al on a site of Ga, with a displaced Ga atom 2.6 Å from it. Nearest to the guest are 4 N at 1.84 to 1.98 Å."}, "E": {"r2SCAN_energy_eV": 0.56, "is": "Al on a site of Ga, with a displaced Ga atom 2.6 Å from it. Nearest to the guest are 4 N at 1.84 to 1.97 Å."}}, "hops": [{"hop": 1, "between": ["B", "A"], "largest_moves": "Al by 1.8 Å and Ga by 1.5 Å", "r2SCAN_energies_along_it_eV": [0.38, 0.74, 1.22, 0.93, 0.49, 0.18, 0.0], "is_the_highest": true}], "a_sequence_of_hops_that_repeats": [1, 1], "at_the_highest_saddle": "Nearest to the guest are 3 N at 1.79 to 1.82 Å."}, "r2SCAN_as_relaxed_by_sites_in_the_supercell_eV": {"96": 1.19, "300": 1.22, "96, for the larger cell's form and saddle": 1.19}, "structures": {"about": "The cells are the host's r²SCAN ones. The atoms are those within 4.5 Å of the guest, in Å from it, as r²SCAN relaxed them. The saddle needn't lie beside the lowest form.", "space_group": "P6_3mc (186)", "conventional_cell_ang": [[3.183, 0.0, 0.0], [-1.591, 2.757, 0.0], [0.0, 0.0, 5.183]], "supercell_ang": [[0.0, 0.0, 15.55], [15.915, 0.0, 0.0], [-7.957, 13.783, 0.0]], "lowest_form": ["Al 0.00 0.00 0.00", "N 0.00 1.72 0.77", "N 1.49 -0.86 0.77", "N -1.49 -0.86 0.77", "Ga 0.00 2.03 -1.32", "Ga 1.76 -1.02 -1.32", "Ga -1.76 -1.02 -1.32", "N 1.55 0.89 -1.71", "N -1.55 0.89 -1.71", "N 0.00 -1.79 -1.71", "Ga 1.73 1.00 1.60", "Ga -1.73 1.00 1.60", "Ga 0.00 -2.00 1.60", "N 3.22 1.86 0.84", "N -3.22 1.86 0.83", "N 0.00 -3.72 0.84", "Ga 3.20 1.85 -1.11", "Ga -3.20 1.85 -1.11", "Ga 0.00 -3.70 -1.11", "N 1.60 0.92 3.48", "N -1.60 0.92 3.48", "N 0.00 -1.85 3.48", "Ga 0.00 3.70 1.46", "Ga 3.20 -1.85 1.46", "Ga -3.20 -1.85 1.46", "Ga 1.60 0.92 -3.74", "Ga -1.60 0.92 -3.74", "Ga 0.00 -1.85 -3.74", "N 0.00 3.79 -1.82", "N 3.29 -1.90 -1.82", "N -3.29 -1.90 -1.82"], "highest_saddle": ["Al 0.00 0.00 0.00", "N 0.57 1.37 1.00", "N -1.09 -1.26 0.70", "N 0.49 -0.35 -1.71", "Ga 1.07 -0.26 2.04", "Ga -1.34 -1.51 -1.32", "Ga 0.59 1.65 -1.85", "N 2.14 -1.25 0.85", "Ga 2.21 -1.32 -1.14", "Ga -1.06 2.41 1.54", "Ga -2.68 -0.37 1.48", "N -2.60 1.46 0.82", "N -1.10 2.42 -1.81", "Ga -2.68 1.48 -1.13", "N -2.72 -0.36 -1.81", "Ga 2.19 2.43 1.49", "Ga -1.03 -3.12 1.46", "N 2.24 2.45 -1.83", "N 0.60 -0.37 3.76", "Ga 0.53 -0.42 -3.81", "N -1.07 -3.26 -1.82", "Ga 2.15 -3.15 1.50", "N 3.74 1.47 0.84", "Ga 3.83 -0.35 1.49", "N 3.73 -0.36 -1.75", "N 0.55 -4.02 0.83", "N 2.13 -3.12 -1.75", "Ga 3.77 1.48 -1.12", "Ga 0.56 -4.08 -1.12", "N -2.61 -0.37 3.42", "N -1.04 2.39 3.48", "N -1.03 4.20 0.84", "Ga -1.08 -1.31 4.14"]}, "warnings_in_any_run_including_those_set_aside": {"cutoff_below_recommended": "The cutoff of 420 eV is below the recommended 500 eV.", "neb_end_point": "The last end point is at least 0.358 eV higher than another geometry on the same side of the energy maximum, so the barrier from this end point is underestimated.", "lost_moment": "An atom or the cell lost its initial magnetic moment."}, "run_times": ["a first look at one charge, with several r²SCAN relaxations side by side, in our DFT code (97 atoms): 219 s on 16 vCPUs (AMD EPYC).", "a stretch of the search, which is many r²SCAN relaxations and elastic bands, in our DFT code, 3 runs (97 to 301 atoms): 1,993 to 4,891 s each on 16 vCPUs (AMD EPYC).", "r²SCAN single point, in our DFT code, 2 runs (97 atoms): 23 to 26 s each on 16 vCPUs (AMD EPYC).", "r²SCAN single point, at the higher cutoff and on the finer mesh, in our DFT code, 2 runs (301 atoms): 418 to 514 s each on 16 vCPUs (AMD EPYC).", "relaxations in r²SCAN and then in HSE06, in our DFT code (97 atoms): 71 s on 16 vCPUs (AMD EPYC).", "elastic bands in r²SCAN and then in HSE06, with their ends' relaxations, in our DFT code (97 atoms): 491 s on 16 vCPUs (AMD EPYC).", "HSE06 single point, in our DFT code (97 atoms): 63 s on 16 vCPUs (AMD EPYC).", "r²SCAN single points that test a closed shell against spin-polarised states, in our DFT code, 3 runs (97 to 301 atoms): 58 to 516 s each on 16 vCPUs (AMD EPYC)."]}